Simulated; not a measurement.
{"material": "amorphous SiO₂/largely crystalline HfO₂ with an oxide layer of 75% B and 25% Lu", "family": "dipole layers between amorphous silica and largely crystalline hafnia", "design": {"dopant": "Lu", "codopant": "B", "share": 75}, "added_cations_1e14_per_cm2": {"B": 5.44, "Lu": 1.81}, "method": "Learned potentials made this structure. NEP89 quenched the two films, and PET-MAD relaxed them, and then, with every mass set to 25 u, melted the middle of the stack at 5000 K, held it at 3200 K for 4.5 ps, cooled it to 1400 K in 9 ps and then to 100 K, and relaxed it. r²SCAN at 500 eV (PAW, Γ point, dipole correction) then relaxed it for up to 12 steps, towards 0.12 eV/Å. Atoms tagged 0 stayed where the potentials put them, and those tagged 2 moved as one body. The undoped stacks' and crystalline oxides' values were calculated beforehand in the DFT code, with the same PAW files. A threshold shift is the vacuum step of a blank, which is the same stack with a layer of HfO₂, less this stack's.", "check_against_measurements": "This method missed its check: for six elements, differences between mean shifts were 0.32 V off, where 0.25 was allowed and predicting no change gives 0.44. That supports a large change's direction, and not its size. The other quantities are unchecked. No measured shift was compared for B. No measured shift was compared for Lu.", "limits": "There is no silicon channel, gate metal or fixed charge, and the layer was put at the interface by hand. The potentials have no explicit long-range electrostatics. PET-MAD's energies favour large dipoles more than r²SCAN's do, so it probably exaggerates differences between layers. The slab's free faces can set its gap. The melt's height is fixed by an assumed volume for each oxide, which the added thickness mostly repeats.", "note": "This is one small glass. Its step scatters from glass to glass by 0.6 to 1.2 V, depending on the layer, so only the mean of many is a prediction. A state's shares are as the DFT code divides it among the atoms, and another division would give other shares.", "zero_of_the_shifts": "The blank only adds HfO₂ to HfO₂, which should shift nothing, yet its vacuum step lies 0.26 ± 0.05 V from that of the stack with no layer, for an unknown cause. So the zero of these shifts is unsure by about that much, and those from the blank were mostly more negative than the measured ones. This layer's mean shift is negative from the blank and positive from the stack with no layer, so the calculation doesn't show which way it moves a threshold.", "threshold_shift_of_all_cells_V": {"mean": -0.133, "standard_error": 0.079, "cells": 128, "mean_from_the_stack_with_no_layer": 0.132}, "r2SCAN": {"vacuum_step_hafnia_less_silica_eV": -0.813, "slab_gap_eV": 3.92, "highest_filled_state_shares": {"Si": 0.0, "O": 0.96, "Hf": 0.04, "Lu": 0.0, "B": 0.0}, "lowest_empty_state_shares": {"Si": 0.0, "O": 0.39, "Hf": 0.6, "Lu": 0.01, "B": 0.0}, "threshold_shift_V": -0.66, "largest_force_left_eV_per_angstrom": 0.062, "dopants": {"B": {"effective_coordination_number": 2.97, "oxygen_bond_angstrom": 1.377, "share_of_its_oxygens_on_Si": 0.24, "share_of_its_oxygens_on_Hf": 0.65}, "Lu": {"effective_coordination_number": 5.46, "oxygen_bond_angstrom": 2.218, "share_of_its_oxygens_on_Si": 0.27, "share_of_its_oxygens_on_Hf": 0.64}}, "Si_O_Si_bridges": 45, "oxygens_on_one_Si": 6, "O_O_bonds": 0}, "structure_from_the_learned_potentials": {"cell_angstrom": [10.5, 10.5, 29.0], "elements": "Si Si O O O O O Si O O Si O O O Si O O O Si O O Si Si O O O O Si O O O O Si O Si O Si O Si O O O O O Si O Si Si Si O O Si Si O O O O O O Si O O O O O Si O Si Si O Si O O O O Hf O Hf Hf Hf O O O O O O Hf Hf Hf O O O Hf Hf Hf O O O O O Hf O O O O Hf Hf O O Hf O Hf O O O Hf Hf O O O Hf Hf O O Hf O Hf Hf O Hf O Hf O O O O O O O O O O O O O Lu O O B O B B O O O B Lu O B O O O O B", "tags": "00011101010000001100100100011011000111101101111110000000010110110001011022212212211211211212211211212222111122221212121212111122212211111111222211111111111111111111", "positions_angstrom": [[7.484, 8.54, 6.308], [7.099, 0.85, 6.296], [1.597, 6.34, 5.965], [5.033, 0.284, 12.176], [4.776, 4.035, 14.15], [8.479, 9.351, 11.811], [4.735, 9.194, 8.974], [1.929, 8.761, 11.729], [6.748, 2.186, 5.43], [10.438, 0.753, 11.245], [2.865, 2.581, 6.433], [6.34, 3.605, 7.54], [8.898, 7.745, 6.354], [1.711, 3.65, 5.996], [1.023, 4.974, 6.607], [5.766, 0.5, 7.196], [2.589, 4.724, 12.77], [8.245, 4.994, 12.371], [5.43, 6.338, 6.071], [4.28, 2.982, 5.793], [6.027, 2.552, 11.219], [6.027, 9.98, 8.446], [9.657, 0.68, 8.126], [10.014, 3.168, 11.498], [5.428, 6.012, 7.686], [2.886, 7.628, 7.922], [1.308, 4.886, 8.209], [3.222, 3.555, 13.719], [1.662, 6.017, 10.486], [9.919, 5.189, 6.415], [6.475, 0.312, 9.801], [0.141, 5.615, 12.554], [6.574, 5.019, 8.323], [10.076, 2.051, 8.921], [5.82, 3.424, 5.999], [1.74, 2.537, 10.317], [5.452, 1.079, 10.811], [3.275, 2.123, 12.938], [1.702, 5.92, 12.121], [6.456, 7.503, 5.642], [4.034, 1.28, 10.047], [9.759, 5.211, 10.06], [7.07, 8.876, 7.856], [2.184, 7.396, 12.6], [5.476, 4.044, 10.861], [6.508, 4.792, 9.885], [9.57, 4.71, 11.586], [3.648, 0.532, 13.031], [9.736, 9.841, 10.888], [3.097, 2.569, 8.032], [2.08, 8.963, 5.836], [1.762, 10.338, 6.666], [2.645, 7.499, 6.318], [8.332, 1.097, 7.316], [2.472, 10.2, 8.11], [7.482, 9.965, 5.496], [10.321, 6.966, 8.366], [2.708, 8.676, 10.338], [4.007, 6.961, 5.628], [0.555, 5.823, 9.305], [2.442, 10.081, 12.509], [2.395, 1.121, 5.912], [9.428, 10.005, 9.28], [4.023, 3.879, 10.15], [0.201, 0.15, 6.996], [9.241, 6.435, 7.245], [7.943, 5.784, 7.936], [0.184, 2.14, 10.459], [3.154, 8.936, 8.844], [0.361, 8.747, 11.32], [3.184, 2.59, 9.62], [5.884, 4.93, 5.344], [5.513, 4.249, 21.64], [5.515, 7.749, 21.633], [8.04, 0.755, 21.834], [7.851, 6.268, 18.381], [8.037, 7.754, 21.831], [4.256, 0.749, 23.217], [3.289, 0.925, 19.564], [9.506, 4.251, 23.229], [2.786, 7.746, 21.824], [1.672, 9.482, 20.021], [0.457, 9.558, 16.082], [0.266, 0.762, 21.636], [8.406, 0.076, 13.827], [1.788, 2.487, 20.034], [4.258, 4.247, 23.223], [8.91, 2.78, 17.658], [7.96, 0.71, 15.628], [5.546, 2.501, 23.597], [9.469, 2.979, 19.484], [0.262, 4.249, 21.646], [9.506, 7.752, 23.218], [2.799, 3.268, 17.063], [0.617, 4.061, 19.575], [3.107, 2.495, 23.652], [2.491, 5.575, 17.003], [6.834, 9.407, 20.047], [0.298, 9.504, 23.58], [7.217, 4.169, 18.093], [1.674, 9.5, 22.113], [0.264, 7.748, 21.635], [2.79, 0.752, 21.827], [3.107, 9.497, 23.638], [9.674, 5.393, 18.234], [8.077, 9.655, 18.519], [5.268, 4.108, 19.2], [7.791, 1.1, 17.946], [8.356, 6.007, 23.651], [9.51, 0.753, 23.221], [5.517, 0.759, 21.638], [1.67, 2.499, 22.126], [3.223, 4.554, 18.942], [5.546, 9.5, 23.585], [4.79, 2.321, 19.639], [6.922, 6.002, 22.122], [0.394, 5.578, 16.644], [8.038, 4.252, 21.843], [3.998, 6.757, 18.577], [3.108, 6.002, 23.649], [0.516, 8.002, 19.469], [6.925, 9.504, 22.121], [5.366, 5.056, 12.106], [4.84, 8.481, 15.245], [5.238, 8.116, 19.529], [4.795, 3.829, 17.179], [4.255, 7.746, 23.212], [1.67, 5.996, 22.125], [8.359, 9.502, 23.649], [6.75, 8.149, 15.747], [0.297, 6.004, 23.597], [6.922, 2.503, 22.128], [9.901, 1.136, 16.518], [1.215, 6.088, 19.927], [3.942, 0.142, 14.568], [10.131, 10.012, 18.301], [2.471, 3.363, 15.117], [9.622, 4.74, 15.447], [8.981, 7.827, 19.141], [6.458, 5.636, 14.199], [8.358, 2.502, 23.656], [5.546, 6.0, 23.589], [0.298, 2.499, 23.6], [2.787, 4.248, 21.84], [0.792, 7.607, 17.454], [8.804, 6.116, 14.066], [4.222, 9.708, 19.265], [7.82, 8.253, 13.908], [10.391, 10.422, 17.012], [7.479, 6.317, 16.349], [8.242, 9.394, 13.183], [3.19, 5.755, 18.184], [8.232, 9.315, 16.489], [6.483, 5.999, 19.845], [6.099, 10.376, 15.543], [5.573, 4.969, 13.434], [6.434, 4.296, 15.951], [2.887, 1.437, 17.718], [0.43, 8.2, 16.244], [7.703, 2.666, 15.771], [0.024, 7.263, 15.324], [0.78, 3.602, 17.515], [6.558, 8.079, 17.917], [4.894, 9.84, 15.119]]}, "structure_after_r2SCAN": {"cell_angstrom": [10.5, 10.5, 29.0], "elements": "Si Si O O O O O Si O O Si O O O Si O O O Si O O Si Si O O O O Si O O O O Si O Si O Si O Si O O O O O Si O Si Si Si O O Si Si O O O O O O Si O O O O O Si O Si Si O Si O O O O Hf O Hf Hf Hf O O O O O O Hf Hf Hf O O O Hf Hf Hf O O O O O Hf O O O O Hf Hf O O Hf O Hf O O O Hf Hf O O O Hf Hf O O Hf O Hf Hf O Hf O Hf O O O O O O O O O O O O O Lu O O B O B B O O O B Lu O B O O O O B", "tags": "00011101010000001100100100011011000111101101111110000000010110110001011022212212211211211212211211212222111122221212121212111122212211111111222211111111111111111111", "positions_angstrom": [[7.484, 8.54, 6.308], [7.099, 0.85, 6.296], [1.597, 6.34, 5.965], [4.97, 0.326, 12.193], [4.672, 4.116, 14.104], [8.435, 9.417, 11.784], [4.735, 9.194, 8.974], [1.884, 8.801, 11.705], [6.748, 2.186, 5.43], [10.417, 0.772, 11.236], [2.865, 2.581, 6.433], [6.34, 3.605, 7.54], [8.898, 7.745, 6.354], [1.711, 3.65, 5.996], [1.023, 4.974, 6.607], [5.766, 0.5, 7.196], [2.526, 4.792, 12.734], [8.184, 5.052, 12.304], [5.43, 6.338, 6.071], [4.28, 2.982, 5.793], [5.994, 2.564, 11.209], [6.027, 9.98, 8.446], [9.657, 0.68, 8.126], [9.968, 3.186, 11.498], [5.428, 6.012, 7.686], [2.886, 7.628, 7.922], [1.308, 4.886, 8.209], [3.128, 3.613, 13.674], [1.638, 6.064, 10.472], [9.919, 5.189, 6.415], [6.447, 0.318, 9.811], [0.084, 5.661, 12.525], [6.574, 5.019, 8.323], [10.076, 2.051, 8.921], [5.82, 3.424, 5.999], [1.713, 2.576, 10.317], [5.414, 1.088, 10.815], [3.208, 2.213, 12.848], [1.64, 5.983, 12.102], [6.456, 7.503, 5.642], [3.996, 1.285, 10.051], [9.753, 5.199, 10.038], [7.07, 8.876, 7.856], [2.124, 7.451, 12.598], [5.448, 4.049, 10.826], [6.51, 4.788, 9.879], [9.532, 4.733, 11.572], [3.548, 0.619, 12.978], [9.704, 9.87, 10.873], [3.097, 2.569, 8.032], [2.08, 8.963, 5.836], [1.762, 10.338, 6.666], [2.645, 7.499, 6.318], [8.332, 1.097, 7.316], [2.472, 10.2, 8.11], [7.482, 9.965, 5.496], [10.321, 6.966, 8.366], [2.692, 8.688, 10.334], [4.007, 6.961, 5.628], [0.547, 5.822, 9.297], [2.365, 10.152, 12.445], [2.395, 1.121, 5.912], [9.407, 10.01, 9.266], [4.009, 3.893, 10.099], [0.201, 0.15, 6.996], [9.241, 6.435, 7.245], [7.943, 5.784, 7.936], [0.161, 2.166, 10.463], [3.154, 8.936, 8.844], [0.32, 8.765, 11.285], [3.158, 2.599, 9.616], [5.884, 4.93, 5.344], [5.148, 4.541, 21.542], [5.15, 8.042, 21.535], [7.676, 1.048, 21.736], [7.603, 6.5, 18.315], [7.673, 8.046, 21.733], [3.892, 1.041, 23.119], [3.039, 1.179, 19.539], [9.141, 4.544, 23.131], [2.422, 8.038, 21.726], [1.366, 9.763, 19.93], [0.211, 9.762, 15.955], [-0.099, 1.054, 21.538], [8.088, 0.233, 13.722], [1.507, 2.764, 19.943], [3.893, 4.539, 23.125], [8.708, 3.001, 17.532], [7.72, 0.918, 15.529], [5.181, 2.793, 23.499], [9.21, 3.238, 19.358], [-0.103, 4.542, 21.548], [9.142, 8.045, 23.12], [2.558, 3.454, 17.011], [0.351, 4.337, 19.489], [2.742, 2.787, 23.554], [2.248, 5.817, 16.856], [6.53, 9.679, 19.936], [-0.067, 9.796, 23.482], [6.958, 4.428, 18.036], [1.31, 9.792, 22.015], [-0.101, 8.04, 21.537], [2.426, 1.044, 21.729], [2.743, 9.789, 23.54], [9.427, 5.644, 18.154], [7.812, 9.889, 18.429], [4.979, 4.412, 19.123], [7.577, 1.328, 17.841], [7.992, 6.3, 23.553], [9.145, 1.045, 23.122], [5.152, 1.052, 21.54], [1.306, 2.792, 22.028], [2.917, 4.805, 18.831], [5.181, 9.792, 23.487], [4.518, 2.624, 19.556], [6.558, 6.294, 22.024], [0.157, 5.806, 16.57], [7.673, 4.545, 21.745], [3.786, 6.961, 18.438], [2.743, 6.294, 23.55], [0.231, 8.279, 19.364], [6.56, 9.796, 22.023], [5.281, 5.082, 12.04], [4.652, 8.639, 15.167], [4.969, 8.366, 19.422], [4.532, 4.062, 17.105], [3.89, 8.039, 23.114], [1.305, 6.289, 22.027], [7.994, 9.795, 23.551], [6.564, 8.351, 15.682], [-0.068, 6.296, 23.499], [6.557, 2.795, 22.03], [9.675, 1.347, 16.41], [0.934, 6.373, 19.835], [3.746, 0.307, 14.545], [9.887, 10.211, 18.182], [2.346, 3.431, 15.048], [9.37, 4.911, 15.417], [8.698, 8.076, 19.076], [6.332, 5.75, 14.101], [7.994, 2.794, 23.558], [5.181, 6.293, 23.491], [-0.067, 2.791, 23.502], [2.422, 4.54, 21.742], [0.496, 7.823, 17.349], [8.607, 6.254, 13.983], [3.926, 9.944, 19.202], [7.649, 8.385, 13.842], [10.152, 10.622, 16.895], [7.272, 6.539, 16.281], [8.065, 9.518, 13.119], [2.942, 5.985, 18.039], [8.032, 9.537, 16.398], [6.2, 6.288, 19.771], [5.868, 10.55, 15.566], [5.464, 5.035, 13.365], [6.208, 4.509, 15.923], [2.634, 1.647, 17.683], [0.167, 8.407, 16.125], [7.446, 2.868, 15.689], [-0.212, 7.458, 15.199], [0.54, 3.844, 17.424], [6.318, 8.319, 17.822], [4.685, 9.998, 15.098]]}, "run_times": ["melt and quench of 2 cells with the learned potential PET-MAD, 64 runs (164 atoms): 1,990 to 3,538 s each on 4 vCPUs (AMD EPYC, Intel Xeon).", "r²SCAN relaxation, 128 runs (164 atoms): 103 to 1,039 s each on 16 vCPUs (AMD EPYC, Intel Xeon).", "HSE06 single point, 4 runs (164 atoms): 439 to 869 s each on 16 vCPUs (AMD EPYC, Intel Xeon)."]}